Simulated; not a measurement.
{"formula": "Er2Co(SO4)2(TeO3)2", "space_group": "P-1", "property": "electronic permittivity and Born charges", "method": {"name": "HSE06 perturbation theory, with the ions held, on the structure from r²SCAN+U (U = 2.3 eV on Co), in its magnetic order", "program": "our DFT code", "known_error": "In our tests of HSE06 on 15 magnetic insulators, beside four in which it gave no value or didn't finish, the electronic permittivity was typically 6% from the measured one, and no crystal's mean error was much over 10%, except in two compounds of Eu, whose values were 20 and 51% too high, but no tested crystal had 4f in the core."}, "notes": ["The indices and the reflectance, at normal incidence, hold well below the gap and above the vibrations, and the polarisability is by Clausius and Mossotti's relation. A single permittivity is a mean over directions, and the single index and the reflectance follow from the mean electronic permittivity. The principal indices are listed lowest first, and the birefringence is their spread.", "Tensors have x along a and y in the plane of a and b, and a Born tensor is that of the atom at its site's listed position, with a row for each direction of the field. An element's sites are numbered in the structure's order.", "The structure's stability wasn't tested in HSE06.", "The values leave out spin–orbit coupling.", "The remaining notes are on the crystal's structure and ground state.", "Er is calculated as trivalent, with its 4f electrons held in the core, so their moment and levels are left out. Its PAW file is pslibrary's, regenerated with an added f projector that was set by agreement with VASP.", "VASP's runs for spin–orbit coupling didn't start from the ground state's filling of the orbitals, and with a U they may have ended in others.", "In our tests on oxides, the gap in r²SCAN with a U missed measured ones by 0.5 eV on average, and was about as often too wide as too narrow.", "The ground state's values with spin–orbit coupling are our DFT code's without it, plus the changes that VASP finds in r²SCAN+U, since our DFT code can't add it with our PAW files that hold 4f electrons in the core.", "r²SCAN+U can choose the wrong magnetic order, or give one to a crystal that really has none."], "caution": "The crystal's structure or ground state is in some doubt; see the notes after the results.", "values": {"electronic_permittivity": 3.19, "refractive_index": 1.79, "principal_refractive_indices": [1.731, 1.799, 1.831], "birefringence": 0.1, "reflectance_below_the_gap": 0.08, "electronic_polarisability_Å3_per_formula_unit": 28.3, "electronic_permittivity_tensor": [[3.35, 0.01, -0.01], [0.01, 3.09, -0.12], [-0.01, -0.12, 3.14]], "born_charges_e": [{"site": "Er", "mean": 4.07, "tensor": [[4.36, -0.1, 0.11], [0.16, 3.79, 0.28], [-0.04, -0.1, 4.06]]}, {"site": "Co", "mean": 2.24, "tensor": [[2.43, -0.08, -0.24], [-0.31, 2.12, -0.36], [-0.07, 0.19, 2.16]]}, {"site": "Te", "mean": 3.4, "tensor": [[4.02, 0.14, -0.06], [0.19, 3.04, -0.67], [0.07, -0.69, 3.14]]}, {"site": "S", "mean": 3.84, "tensor": [[3.71, -0.03, 0.3], [-0.31, 3.92, 0.55], [-0.01, 0.59, 3.89]]}, {"site": "O1", "mean": -1.59, "tensor": [[-1.63, -0.34, -0.38], [-0.44, -1.9, -0.08], [-0.33, -0.1, -1.24]]}, {"site": "O2", "mean": -1.71, "tensor": [[-1.24, 0.06, -0.12], [0.12, -1.76, -0.97], [-0.05, -0.96, -2.15]]}, {"site": "O3", "mean": -1.71, "tensor": [[-1.39, 0.15, -0.59], [0.25, -2.03, 0.4], [-0.56, 0.37, -1.7]]}, {"site": "O4", "mean": -1.93, "tensor": [[-1.64, 0.08, 0.82], [-0.38, -1.96, 0.85], [0.87, 0.46, -2.18]]}, {"site": "O5", "mean": -1.81, "tensor": [[-2.07, 0.63, 0.28], [0.46, -1.62, 0.18], [-0.11, 0.59, -1.74]]}, {"site": "O6", "mean": -1.97, "tensor": [[-2.84, -1.02, -0.8], [-0.49, -1.24, -0.06], [-0.38, -0.04, -1.81]]}, {"site": "O7", "mean": -1.72, "tensor": [[-2.5, 0.46, 0.56], [0.6, -1.3, -0.29], [0.58, -0.23, -1.35]]}]}, "structure": {"cell": {"a": 5.228, "b": 7.756, "c": 8.041, "alpha": 64.59, "beta": 72.86, "gamma": 85.71}, "sites": [["Er", "2i", 0.0779, 0.2517, 0.5186], ["Co", "1a", 0, 0, 0], ["Te", "2i", 0.4856, 0.7243, 0.1637], ["S", "2i", 0.2369, 0.7555, 0.7469], ["O", "2i", 0.0978, 0.5939, 0.7522], ["O", "2i", 0.1331, 0.7735, 0.9295], ["O", "2i", 0.179, 0.9269, 0.5849], ["O", "2i", 0.2474, 0.5585, 0.3983], ["O", "2i", 0.2516, 0.9215, 0.1723], ["O", "2i", 0.2746, 0.1957, 0.7458], ["O", "2i", 0.4728, 0.2692, 0.2893]], "relaxed_in": "r²SCAN+U (U = 2.3 eV on Co)", "starting_structure": "a calculated one from the Materials Project"}, "ground_state": {"method": "r²SCAN+U", "program": "our DFT code", "energy_above_hull_meV_per_atom": 0, "magnetic_order_without_4f_moments": "ferromagnetic", "kind_of_order_is_decided_in_this_method": false}, "notes_on_the_results": {"notes": ["The remaining notes are on the crystal's structure and ground state.", "The magnetic order is undecided, since the lowest states are too close to rank with confidence."]}, "run_times": {"this_property": ["Our DFT code, HSE06 single point (21 atoms, 12 k-points, spin-polarised): 4.6 min on 16 vCPUs (Intel Xeon).", "Our DFT code, HSE06 DFPT permittivity and Born charges with their ground state (21 atoms, 12 k-points, spin-polarised): 24 min on 16 vCPUs (Intel Xeon).", "Together these used 7.5 vCPU-hours."]}}